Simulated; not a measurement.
{"formula": "ZnSe2O5", "space_group": "Pbcn", "property": "point defect", "of": {"defect": "Zn vacancy"}, "method": {"name": "r²SCAN supercell at one k-point, searched from several starting structures in PBEsol, corrected for its size, and set against HSE06's band edges", "program": "VASP 6.6.1, with our DFT code for the band edges and the permittivity, and pydefect 0.10.1 for the correction"}, "notes": ["Charges from +2 to −2 were calculated, in a supercell of 128 atoms whose images lie 12.5 Å apart. There, at one mean-value k-point, away from Γ, VASP relaxed 36 defect structures with PBEsol, and then, with r²SCAN, the best at each charge that the defect held. A relaxation stops, often at its first step in the second functional, once it is predicted to gain under 4 meV more in the first or 8 meV in the second, and that gain is counted. One that runs out of steps may have up to 50 meV left. The size correction (after Kumagai and Oba) uses a static permittivity of 9.5 to 15.0 by axis.", "At a charge of 0 or above, the vacancy's holes can bond the anions around it in many ways. So further starting structures brought those anions together, or moved one towards the empty site. The most promising new structures, if any, were also relaxed in r²SCAN, and count where it finds them clearly lower. A still lower one isn't ruled out.", "Each charge's spin was chosen at a k-point that splits degenerate levels, and in PBEsol unless another came close there, so a higher one may be the true one. Only the nearest neighbours are listed, so longer bonds may be left out. HSE06 often makes so wide a gap too narrow, by a few tenths of an eV or, in the widest, by over 2 eV, so levels may lie further from one edge or both than is given, and one just inside the true gap may be missed. The edges' error also passes into the formation energies of charged states, and of those with a shallow or localised carrier.", "The remaining notes are on the crystal's structure and ground state.", "The gap in r²SCAN is typically 20 to 30% too narrow, by our tests."], "caution": "Some of these results are doubtful; see the notes after them.", "values": {"host_band_gap_eV": 4.41, "stable_charges": null, "transition_levels": [{"charges": "-1/-2", "above_valence_band_eV": null, "below_conduction_band_eV": null}], "formation_energy_with_fermi_level_at_valence_band_top_eV": {"+2": 2.33, "0": 3.73, "-1": null, "-2": 5.14}, "formation_energy_with_fermi_level_in_mid_gap_eV": 0.73, "growth_for_these_energies": {"chemical_potentials_from_elements_at_0_K_eV": {"Zn": -2.72}, "in_equilibrium_with": ["elemental Se", "solid ZnSeO₃ from the Materials Project"]}}, "structure": {"cell": {"a": 6.801, "b": 10.436, "c": 6.055}, "sites": [["Zn", "4c", 0, 0.0597, 0.25], ["Se", "8d", 0.1319, 0.3453, 0.0296], ["O", "4c", 0, 0.4309, 0.25], ["O", "8d", 0.1579, 0.0668, 0.5448], ["O", "8d", 0.1951, 0.2097, 0.1569]], "relaxed_in": "r²SCAN", "starting_structure": "a calculated one from the Materials Project"}, "ground_state": {"method": "r²SCAN", "program": "our DFT code", "energy_above_hull_meV_per_atom": 0, "magnetic_order": "none"}, "notes_on_the_results": {"notes": ["Aligned by the mean electrostatic potential, HSE06's valence-band top lies 0.54 eV below r²SCAN's, and its conduction-band bottom 0.36 eV above r²SCAN's, whose gap is 3.50 eV with the supercell's settings. Unless it is said below, a deep level stays put while those edges move, so its depth changes by that edge's shift.", "The level (−1/−2) isn't settled: at a charge of −1, the search for a trapped hole found only one that has at most a quarter of its orbital on any one atom, and whose depth this method can't give. Such a carrier can still be a small polaron that one atom shares with its neighbours. By r²SCAN or r²SCAN+rVV10, with the self-interaction taken out, most that we examined had over two thirds of their orbital on seven atoms. Whatever that state's energy, the charges 0 and −2 cross 0.71 eV above the valence-band top and 3.70 eV below the conduction-band bottom.", "At a charge of −2, its 6 nearest O (at first 2.08 to 2.13 Å away) move about 0.2 Å outwards. At a charge of 0, its 6 nearest O (at first 2.08 to 2.13 Å away) move by up to 0.3 Å outwards and 0.2 Å inwards, and two O have formed a bond of 1.44 Å. At a charge of +2, with two unpaired electrons and 94% of the atoms' spin on two O, one O atom nearby moves 1.6 Å, and then has 1 O at 1.23 Å.", "By these energies the crystal can't form from O₂ at 1000 K and 1 bar (−1.10 eV for O), so the growth that needs the least of that gas is taken, whether or not it is the best.", "The following capture's numbers are only for information, and aren't settled, since the energy of one of its two charges isn't. At a charge of +2 the defect can capture an electron from the conduction-band bottom, which frees 3.48 eV. The atoms then move, by 8.2 amu^½ Å in mass-weighted distance, and give 1.79 eV to phonons, so the emission peaks at 1.69 eV. Of that relaxation, 0.21 eV is the correction for the cell's size, mostly for the ions' polarisation beyond it. The motion and its forces are only those within the cell. By the forces that set off that motion, the phonons' mean energy is 52 meV, and so the Huang–Rhys factor is 34. That makes the band 0.72 eV wide at half its height in the cold, and 0.82 eV at 300 K. The two states' parabolas cross 0.40 eV up, which is the classical barrier to capture without light. Any error in HSE06's gap passes into these energies. This capture is at the level (+2/+1), 0.93 eV above the valence-band top and 3.48 eV below the conduction-band bottom. That isn't among the levels above, since the state at a charge of +1 misses being stable by 0.23 eV where it comes nearest. In that state, with one unpaired electron and 92% of the atoms' spin on two O, one O atom nearby moves 1.6 Å, and then has 1 O at 1.30 Å.", "These further numbers aren't settled. A state at a charge of −1 isn't counted, since a carrier might trap itself more deeply. If it is counted, then by r²SCAN's own states, at +2, +1, 0, −1 and −2, (−1/−2) lies 1.40 eV inside the valence band. At a charge of −1 the search for a trapped hole found one that is bound by 0.99 eV, but only 20% of it lies on its leading atom. The distortion that traps the hole costs 0.83 eV, so that its light would peak at 2.58 eV.", "Whether a charge more positive than −1 is stable isn't known, since that turns on an energy that this method can't give.", "These numbers aren't settled, and are only for information. The charges that came out stable are +2, 0 and −2. With the Fermi level at the valence-band top, the formation energy came out at 3.25 eV at a charge of +1 and 4.89 eV or less at −1. A bound isn't a run's energy, but that of the next charge with a weakly bound carrier added. Counted from the valence-band top, the runs put the level (+2/0) at 0.70 eV and the level (0/−2) at 0.71 eV.", "With the Fermi level less than 1.84 eV below the conduction-band bottom its energy is below zero, so it would form until it had pushed the Fermi level back."], "on_the_method": {"known_error": "This sort of defect wasn't checked systematically, but donors' levels deeper than 0.1 eV were 0.4 eV from measured ones on average, and anion vacancies' 0.6 eV; formation energies were 0.5 eV off for Schottky and Frenkel pairs, nearly all in halides, and a like calculation of neutral oxygen vacancies was 0.8 eV off."}}, "run_times": {"this_property": ["Our DFT code, r²SCAN single point (32 atoms, 24 k-points): 18 s on 4 vCPUs (AMD EPYC).", "Our DFT code, HSE06 single point with band energies (32 atoms, 18 k-points, bands at 1 k-point): 2.3 min on 16 vCPUs (AMD EPYC).", "Our DFT code, r²SCAN single point with band energies (32 atoms, 75 k-points, bands at 4 k-points): 12 s on 16 vCPUs (AMD EPYC).", "Our DFT code, r²SCAN DFPT Γ-point phonons, permittivity and Born charges with their ground state (32 atoms, 24 k-points, further k-points of its own for the field's response): 1.7 min on 16 vCPUs (AMD EPYC).", "pydefect, finite-size charge corrections, 38 runs: 2 to 6 s each on 4 vCPUs, summing to 1.7 min.", "Its runs, timed or not, include those on the perfect crystal, and any on an element, but not those behind its hull of competing phases."]}}